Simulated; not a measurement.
{"formula": "LaPSe4", "space_group": "P2_1/m", "property": "core-level binding energy in X-ray photoemission", "of": {"line": "P 2p3/2"}, "method": {"name": "HSE06 without the valence electrons' spin–orbit coupling, with a core electron taken out of one atom in a supercell of 24 atoms, and the valence electrons relaxed (ΔSCF)", "program": "dft", "known_error": "In our tests without moments, this calculation in HSE06 missed 25 measured lines of B to Ti by 0.45 eV on average, mostly on the low side."}, "notes": ["The hole leaves the supercell charged. The DFT code adds 0.40 eV for its periodic images, with the electrons' permittivity of 5.0 to 6.6 that it gives in r²SCAN.", "Counted from the valence band's top, an energy tells as much of that top as of the atom's charge, and a spectrum that is counted from the Fermi level would lie higher.", "The energies are the calculation's own, with no measured line to set their scale. In the supercell, the DFT code's search for a lower state of the electrons was off. Satellites, vibrations and surfaces are left out.", "The remaining notes are on the crystal's structure and ground state.", "The gap in r²SCAN+rVV10 is typically 20 to 30% too narrow, by our tests."], "caution": "The crystal's structure or ground state is in some doubt; see the notes after the results.", "structure": {"cell": {"a": 6.877, "b": 6.819, "c": 7.355, "beta": 93.87}, "sites": [["La", "2e", 0.2149, 0.25, 0.435], ["P", "2e", 0.705, 0.25, 0.2842], ["Se", "2e", 0.4435, 0.25, 0.1047], ["Se", "2e", 0.6469, 0.25, 0.5808], ["Se", "4f", 0.1039, 0.0037, 0.7639]], "relaxed_in": "r²SCAN+rVV10", "starting_structure": "a calculated one from the Open Quantum Materials Database"}, "values": {"binding_energy_from_the_valence_band_top_eV": 130.68, "counted_from": "the valence band's top"}, "ground_state": {"method": "r²SCAN+rVV10", "program": "dft", "energy_above_hull_meV_per_atom": 37, "magnetic_order": "none"}, "notes_on_the_results": {"notes": ["The same calculation in plain r²SCAN gives 132.76 eV. Part of that difference is the core's own, and alike in all of the element's crystals.", "The remaining notes are on the crystal's structure and ground state.", "The crystal's relaxation began in space group P-1 with 12 atoms in the primitive cell, and ended within 0.03 Å of the higher symmetry of space group P2_1/m.", "The crystal lies 37 meV per atom above another structure of this formula, one built by analogy with a form of LaPS₄, in space group I4_1/acd."]}, "run_times": {"this_property": ["HSE06 single point (12 atoms, 24 k-points): 16 s on 16 vCPUs (AMD EPYC).", "r²SCAN DFPT permittivity and Born charges with their ground state (12 atoms, 54 k-points, further k-points of its own for the field's response): 64 s on 16 vCPUs (Intel Xeon).", "pydefect, image-charge correction: 2 s on 4 vCPUs (AMD EPYC).", "HSE06 ΔSCF core-level binding energy from a ground state and a spin-polarised core-hole run (24 atoms, 12 k-points): 55 min on 16 vCPUs (Intel Xeon).", "r²SCAN+rVV10 single point (12 atoms, 24 k-points): 15 s on 4 vCPUs (Intel Xeon).", "r²SCAN single point (12 atoms, 24 k-points): 12 s on 4 vCPUs (Intel Xeon).", "r²SCAN ΔSCF core-level binding energy from a ground state and a spin-polarised core-hole run (24 atoms, 12 k-points): 2.3 min on 16 vCPUs (Intel Xeon).", "Together these used 16 vCPU-hours."]}}